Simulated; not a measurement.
{"formula": "Ca2PdCu3Ge4", "space_group": "P-4m2", "property": "relaxed structure and formation energy", "method": {"name": "r²SCAN", "program": "dft", "known_error": "On alloys and other crystals with few anions or none in our tests, it missed measured formation enthalpies by 0.05 eV per atom and volumes by 1.5% on average. Its competing phases and elements may have used any of our builds. Put on one zero, their energies agreed within 0.13 meV per atom in nine of ten, but about one magnetic run in fifty ended in another state."}, "notes": ["A learned potential took the relaxation's first steps, and DFT finished it. No distortion of lower symmetry was looked for, except any that an order of spins or orbitals brings, so the crystal may be unstable against one.", "The hull is built from a list of measured and predicted phases of these elements, in the same method. Most of those were relaxed by a learned potential and then loosely by DFT, which in a few left the potential's cell as it was.", "In our tests the cohesive energies of 22 transition metals missed by 0.4 eV per atom on average, and a compound carries its elements' errors in proportion.", "The states at the Fermi level are averaged over about 0.1 eV.", "A label such as Cu1 counts that element's sites, in the structure's order.", "The formation energy is relative to fcc Ca, fcc Pd (ferromagnetic in r²SCAN, unlike the real metal; the moments lower that metal by about 10 meV per Pd atom), fcc Cu and diamond Ge.", "Our list of phases has no other structure of this formula, so none was compared."], "structure": {"cell": {"a": 4.188, "c": 10.066}, "sites": [["Ca", "2g", 0, 0.5, 0.2497], ["Pd", "1a", 0, 0, 0], ["Cu", "1b", 0.5, 0.5, 0], ["Cu", "2g", 0, 0.5, 0.6306], ["Ge", "1c", 0.5, 0.5, 0.5], ["Ge", "1d", 0, 0, 0.5], ["Ge", "2g", 0, 0.5, 0.8678]], "relaxed_in": "r²SCAN", "before_relaxation": {"source": "a calculated one from the Alexandria database", "space_group": "P-4m2", "cell": {"a": 4.241, "c": 10.124}, "sites": [["Ca", "2g", 0, 0.5, 0.2483], ["Pd", "1a", 0, 0, 0], ["Cu", "1b", 0.5, 0.5, 0], ["Cu", "2g", 0, 0.5, 0.6302], ["Ge", "1c", 0.5, 0.5, 0.5], ["Ge", "1d", 0, 0, 0.5], ["Ge", "2g", 0, 0.5, 0.8677]]}}, "values": {"formation_energy_eV_per_atom": -0.443, "energy_above_hull_meV_per_atom": 49, "cohesive_energy_eV_per_atom": 3.99, "band_gap_eV": 0.0, "states_at_fermi_level_per_eV_per_atom": 0.4, "unenhanced_sommerfeld_coefficient_mJ_per_K2_per_mol_of_atoms": 0.95, "density_g_per_cm3": 6.28, "volume_Å3_per_atom": 17.65, "magnetic_order": "none", "dimensions_of_bonding": 3, "is_polar": false, "nearest_neighbours_Å": {"Cu–Ge": 2.39, "Pd–Ge": 2.48, "Ca–Ge": 3.19}, "neighbours": {"Ca": "8 Ge (4 at 3.19 and 4 at 3.28 Å), 6 Cu (4 at 3.20 and 2 at 3.27 Å) and 2 Pd at 3.27 Å [1 more Ge at 3.84 Å]", "Pd": "4 Ge at 2.48 Å, 4 Cu at 2.96 Å and 4 Ca at 3.27 Å", "Cu1": "4 Ge at 2.48 Å, 4 Pd at 2.96 Å and 4 Ca at 3.27 Å", "Cu2": "5 Ge (1 at 2.39 and 4 at 2.47 Å) and 4 Ca at 3.20 Å", "Ge1 and Ge2": "4 Cu at 2.47 Å, 4 Ge at 2.96 Å and 4 Ca at 3.28 Å [distorted cuboctahedron]", "Ge3": "3 Cu (1 at 2.39 and 2 at 2.48 Å), 2 Pd at 2.48 Å and 4 Ca at 3.19 Å"}, "shortest_distances_of_other_pairs_Å": {"Cu–Cu": 3.96}, "lowest_mixture_of_other_formulas": [{"formula": "CaCu2Ge2", "space_group": "I4/mmm", "share_of_atoms": 0.75, "formation_energy_eV_per_atom": -0.414, "structure_is_from": "the Materials Project"}, {"formula": "CaPd2Ge2", "space_group": "I4/mmm", "share_of_atoms": 0.25, "formation_energy_eV_per_atom": -0.729, "structure_is_from": "the Materials Project"}], "energy_above_that_mixture_meV_per_atom": 49}, "notes_on_the_results": {"notes": ["No lower state came from starting with parallel spins."]}, "run_times": {"relaxation_and_ground_state": ["The learned potential PET-MAD, first guess at the structure, which DFT may not use (10 atoms): 9 s on 4 vCPUs (AMD EPYC).", "r²SCAN single point, 5 runs (10 atoms): from 13 s (196 k-points, light settings) to 32 s (486 k-points) on 4 vCPUs (AMD EPYC), summing to 1.7 min.", "r²SCAN relaxation, 2 runs (10 atoms, 5 steps): 14 s (256 k-points) and 15 s (486 k-points) on 16 vCPUs (AMD EPYC).", "r²SCAN single point with band energies (10 atoms, 256 k-points, bands at 126 k-points): 15 s on 16 vCPUs (AMD EPYC).", "Together these used 19 vCPU-minutes."]}}